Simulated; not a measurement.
{"conductor": "RuAl (CsCl type)", "fault": "antiphase boundary on (3 1 0), with the vector 1/2[1 -1 1]", "series": ["Planar faults in RuAl (CsCl type)", "The antiphase boundary on (3 1 0), with the vector 1/2[1 -1 1], in CsCl type conductors"], "method_of_the_energies": "Plane-wave PAW DFT in our DFT code, at 0 K, without vibrations or spin–orbit coupling. The periodic cell has 76 atoms, and two faults about 18 Å apart, which an inversion makes alike. r²SCAN relaxed its atoms (to 0.015 eV/Å, on a coarser mesh, and without the program's test for saddles) and its third vector. The energies are single points on a mesh of 424 k-points in the whole zone, in 2 layers along the normal, with a Gaussian smearing of 0.15 eV extrapolated to none, and with the search for lower electronic states on. Those in PBEsol and RPBE are on r²SCAN's structures, scaled evenly to each method's own bulk volume. The plane waves fade out smoothly around 450 eV in r²SCAN, 450 eV in PBEsol and 450 eV in RPBE. The fault's energy is the excess over the perfect crystal, on the same k-points in the plane, so that much of their error cancels.", "method_of_the_resistance": "Landauer transmission at zero bias between two semi-infinite perfect crystals, from plane-wave PAW DFT in our DFT code, in r²SCAN, PBEsol and LAK (the meta-GGA of Lebeda, Aschebrock and Kümmel), all on one structure. The junction's potential comes from a slab of 104 atoms, with about 15 Å or more of each crystal, k-points that span 38 Å or more, a Gaussian smearing of 0.1 eV and no search for lower electronic states. The program then solved that slab again with Fermi–Dirac occupations at 300 K, on k-points that it chose for an error of 2% in the resistance (160 inequivalent ones in r²SCAN, where the table of runs counts the first run's). Each crystal's potential comes from a bulk run of its own. The plane waves fade out smoothly around 450 eV in r²SCAN, 360 eV in PBEsol and 570 eV in LAK. The conductance per area, G, is averaged over the electrons' energies at 300 K, with the atoms at rest, and is summed over 274 inequivalent k-points in r²SCAN, which the program refined. With G₁ and G₂ the perfect crystals' ballistic conductances, the specific resistance is 1/G − (1/G₁ + 1/G₂)/2, a formula that takes the arriving electrons' directions to be randomised. 1 fΩ m² is 10⁻¹⁵ Ω m². The junction is one fault of the periodic cell, cut midway to the next on each side, and not relaxed again.", "structure_found_by": "The crystal above a plane was moved by the vector. r²SCAN relaxed that from a shaken start, in its smallest repeat. So it's the sharp fault, with no search for a wider or rebuilt one.", "tests": "For four faults in Cu, Ru and NiAl, a cell about 1.5 times as long, on finer meshes, changed the energy by under 1% and the resistance by under 3%. On 15 ordered grain boundaries in 11 conductors, 25 Å of each crystal in the slab changed the resistance by at most 0.5%. As a second code, SIESTA with TBtrans repeated 21 of our smaller general boundaries and faults in PBEsol, on the same structures and by the same formula. Of those, 9 had guests, and all were drawn at random. Our DFT code's whole resistance differed from SIESTA's by a median 0.9%, and by at most 19%.", "lab_check": "We found no usable measurement of the resistance of a boundary or fault in such a compound. On elemental metals' clean boundaries this method missed its lab check, as in earlier studies, since real polycrystals resisted up to several times as much. These energies haven't been compared with measurements.", "geometry": {"r²SCAN_lattice_constants_A": [2.983, 2.983, 2.983], "further_slide_as_it_relaxed_A": 0.2}, "energy_J_m2": {"r²SCAN": 0.697, "PBEsol": 0.69, "RPBE": 0.668}, "resistance": {"r²SCAN": {"specific_resistance_fOhm_m2": 2.24, "conductance_per_fOhm_m2": 0.3322, "perfect_crystal's_ballistic_conductance_per_fOhm_m2": 1.3, "percent_of_channels_reflected": 74.5, "program's_estimate_of_the_k_sum's_error_in_the_conductance_percent": 1.6}, "PBEsol": {"specific_resistance_fOhm_m2": 2.14, "conductance_per_fOhm_m2": 0.3458, "perfect_crystal's_ballistic_conductance_per_fOhm_m2": 1.32, "percent_of_channels_reflected": 73.8, "program's_estimate_of_the_k_sum's_error_in_the_conductance_percent": 1.7}, "LAK": {"specific_resistance_fOhm_m2": 2.37, "conductance_per_fOhm_m2": 0.3183, "perfect_crystal's_ballistic_conductance_per_fOhm_m2": 1.29, "percent_of_channels_reflected": 75.4, "program's_estimate_of_the_k_sum's_error_in_the_conductance_percent": 1.7}}, "its_range_across_methods_as_percent_of_their_mean": 10.3, "resistivity_that_one_such_fault_across_a_line_every_10_nm_would_add_uOhm_cm": {"r²SCAN": 22.4, "PBEsol": 21.4, "LAK": 23.7}, "copper_by_the_same_methods": {"of": "the mean of six asymmetric high-angle grain boundaries", "specific_resistance_fOhm_m2": {"r²SCAN": 0.185, "PBEsol": 0.184, "LAK": 0.19}, "this_one's_over_that": {"r²SCAN": 12, "PBEsol": 12, "LAK": 12}}, "the_fault": {"about": "In r²SCAN, against the perfect crystal with as many atoms. An atom is disturbed if its dozen or so nearest neighbours lie, as a root mean square, over 0.26 Å from their places on either side, where one of the wrong element counts as missing.", "repeat's_area_A2": 28.1, "excess_volume_A3_per_A2": 0.1, "disturbed_atoms_per_nm2": 42.6, "thickness_of_their_layer_A": 5.1, "change_in_pairs_within_2.78_A_per_nm2": {"Al–Al": 21.3, "Al–Ru": -42.6, "Ru–Ru": 21.3}, "shortest_distances_A": {"Al–Al": {"here": 2.77, "in_the_bulk": 2.98}, "Al–Ru": {"here": 2.5, "in_the_bulk": 2.58}, "Ru–Ru": {"here": 2.59, "in_the_bulk": 2.98}}, "roomiest_hole's_distance_to_its_atoms_A": {"here": 1.77, "in_the_bulk": 1.67}}, "structure": {"repeat_in_the_plane_A": [[2.983, 0.0, 0.0], [0.0, 9.4332, 0.0]], "lower_crystal": {"fills_the_heights_below_A": -0.472, "vectors_A": [[-2.983, 0.0, 0.0], [0.0, -9.4332, 0.0], [0.0, 2.83, 0.9433]], "atoms_A": [["Ru", 2.983, 3.773, -1.887], ["Al", 1.492, 4.717, 0.0]]}, "atoms_between_A": [["Al", 1.492, 4.717, 0.0], ["Ru", 0.0, 0.0, 0.0], ["Ru", 0.0, 2.817, 0.938], ["Al", 1.491, 7.552, 0.959], ["Ru", 0.0, 5.65, 1.874], ["Al", 1.492, 0.939, 1.9], ["Al", 1.491, 3.761, 2.822], ["Ru", 0.0, 8.496, 2.854], ["Al", 1.491, 6.579, 3.745], ["Ru", 0.0, 1.882, 3.794], ["Ru", 0.0, 4.683, 4.704], ["Al", 1.491, 0.042, 4.761], ["Ru", 0.0, 7.555, 5.614], ["Al", 1.491, 2.819, 5.68], ["Al", 1.491, 5.688, 6.487], ["Ru", 0.0, 0.971, 6.769], ["Al", 1.491, 8.481, 7.391], ["Ru", 0.0, 3.921, 7.613], ["Ru", 0.0, 6.634, 8.452], ["Al", 1.492, 2.061, 8.485], ["Al", 0.0, 9.413, 9.539], ["Ru", 1.492, 4.841, 9.572], ["Ru", 1.491, 7.554, 10.412], ["Al", 0.0, 2.994, 10.632], ["Ru", 1.491, 1.07, 11.254], ["Al", 0.0, 5.786, 11.538], ["Al", 0.0, 8.655, 12.344], ["Ru", 1.492, 3.919, 12.41], ["Al", 0.0, 1.999, 13.263], ["Ru", 1.492, 6.791, 13.32], ["Ru", 1.492, 0.159, 14.23], ["Al", 0.0, 4.895, 14.279], ["Ru", 1.492, 2.978, 15.17], ["Al", 0.0, 7.713, 15.202], ["Al", 0.0, 1.102, 16.124], ["Ru", 1.492, 5.824, 16.15], ["Al", 0.0, 3.922, 17.064], ["Ru", 1.491, 8.657, 17.086], ["Al", 0.0, 6.757, 18.024], ["Ru", 1.491, 2.041, 18.024]], "upper_crystal": {"fills_the_heights_above_A": 18.495, "vectors_A": [[-2.983, 0.0, 0.0], [0.0, -9.4332, 0.0], [0.0, 2.83, 0.9433]], "atoms_A": [["Ru", 1.491, 5.814, 16.137], ["Al", 0.0, 6.757, 18.024]]}}, "run_times": ["r²SCAN relaxation of the bulk, in our DFT code (2 atoms): 8 s on 16 vCPUs (AMD EPYC).", "r²SCAN relaxation of the faulted cell, in our DFT code (76 atoms): 16 s on one H200.", "r²SCAN single points of the grains' perfect crystals, in our DFT code, 2 runs (2 atoms): 7 to 17 s each on one H200.", "r²SCAN single point of the bicrystal, in our DFT code (76 atoms): 42 s on one H200.", "PBEsol relaxation of the bulk, in our DFT code (2 atoms): 6 s on 16 vCPUs (AMD EPYC).", "PBEsol single point of the bicrystal, in our DFT code (76 atoms): 32 s on one H100.", "PBEsol single points of the grains' perfect crystals, in our DFT code (2 atoms): 16 s on one H100.", "RPBE relaxation of the bulk, in our DFT code (2 atoms): 6 s on 16 vCPUs (AMD EPYC).", "RPBE single point of the bicrystal, in our DFT code (76 atoms): 38 s on one H200.", "RPBE single points of the grains' perfect crystals, in our DFT code (2 atoms): 19 s on one H200.", "r²SCAN transmission in our DFT code (104 atoms): 151 s on one H200.", "PBEsol transmission in our DFT code (104 atoms): 145 s on one H100.", "LAK transmission in our DFT code (104 atoms): 176 s on one H200."]}